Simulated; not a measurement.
{"formula": "Mg2HgZnSe4", "space_group": "I-42m", "property": "point defect", "of": {"defect": "Ho on Hg's site"}, "method": {"name": "r²SCAN+rVV10 supercell at one k-point, searched from several starting structures in PBEsol, corrected for its size, and set against HSE06's band edges, with the 4f electrons of Ho held in the core, as many as Ho³⁺ has", "program": "VASP 6.6.1, with our DFT code for the band edges and the permittivity, and pydefect 0.10.1 for the correction", "known_error": "This sort of defect wasn't checked systematically, but donors' levels deeper than 0.1 eV were 0.4 eV from measured ones on average, and anion vacancies' 0.6 eV; any level at which the 4f shell of Ho gains or loses an electron is missing, and so is any charge that needs one; formation energies were 0.5 eV off for Schottky and Frenkel pairs, nearly all in halides, and a like calculation of neutral oxygen vacancies was 0.8 eV off."}, "notes": ["Charges from +1 to −1 were calculated, in a supercell of 48 atoms whose images lie 11.1 Å apart. There, at one mean-value k-point, away from Γ, VASP relaxed ten defect structures with PBEsol, and then, with r²SCAN+rVV10, the best at each charge that the defect held. A relaxation stops, often at its first step in the second functional, once it is predicted to gain under 4 meV more in the first or 8 meV in the second, and that gain is counted. One that runs out of steps may have up to 50 meV left. The size correction (after Kumagai and Oba) uses a static permittivity of 9.8 to 10.1 by axis.", "Only the nearest neighbours are listed, so longer bonds may be left out.", "The remaining notes are on the crystal's structure and ground state.", "The gap in r²SCAN+rVV10 is typically 20 to 30% too narrow, by our tests.", "With spin–orbit coupling a gap in r²SCAN+rVV10 is usually too narrow, so it needn't be nearer the real one than the gap without."], "caution": "Some of these results are doubtful; see the notes after them.", "values": {"stable_charges": null, "transition_levels": null, "formation_energy_with_fermi_level_at_valence_band_top_eV": null, "formation_energy_with_fermi_level_in_mid_gap_eV": null}, "structure": {"cell": {"a": 5.936, "c": 11.681}, "sites": [["Mg", "4d", 0, 0.5, 0.25], ["Hg", "2a", 0, 0, 0], ["Zn", "2b", 0, 0, 0.5], ["Se", "8i", 0.2338, 0.2338, 0.3747]], "relaxed_in": "r²SCAN+rVV10", "starting_structure": "a calculated one from the Alexandria database"}, "ground_state": {"method": "r²SCAN+rVV10", "program": "our DFT code", "energy_above_hull_meV_per_atom": 29, "magnetic_order": "none"}, "notes_on_the_results": {"notes": ["The band edges are HSE06's, by our DFT code, 2.1 eV apart. Aligned by the mean electrostatic potential, HSE06's valence-band top lies 0.31 eV below r²SCAN+rVV10's, and its conduction-band bottom 0.21 eV above r²SCAN+rVV10's, whose gap is 1.61 eV with the supercell's settings. These values leave out spin–orbit coupling, which narrows the ground state's gap by 0.11 eV. Unless it is said below, a deep level stays put while those edges move, so its depth changes by that edge's shift.", "The defect's levels aren't settled, since at a charge of −1 the whole cell rearranged. Started from the same rearrangement, the perfect supercell gains nothing that matters in PBEsol, so the rearrangement is the defect's own, and reaches too far for this cell.", "The study goes on without counting those runs of the defect, so none of the numbers below is settled. That leaves no calculated state at a charge of −1, though one there may be stable. It may lie far lower, so any formation energy below may be far too high, and any charge beyond those that were calculated is a guess. As the Fermi level rises through the gap, the defect's charge goes from +1 to 0. (+1/0) is shallow: no deeper state of its electron was found, and a hydrogen-like model with a calculated band mass of 0.16 free-electron masses binds it by roughly 0.022 eV.", "At a charge of +1, it has 4 Se at 2.71 Å, where Hg had 4 Se at 2.67 Å.", "Formation energy, not settled: 0.91 eV with the Fermi level in mid-gap (−0.15 eV at the valence-band top and 1.96 eV at the conduction-band bottom), under the conditions of growth that favour the defect most, with chemical potentials, counted from the elements at 0 K, of −4.72 eV for Ho and 0.00 eV for Hg, in equilibrium with elemental Hg, solid HgSe from the Materials Project and solid Ho₂Se₃ from the Materials Project. Where the energy is below zero, the defect would form until it had moved the Fermi level. These energies put the crystal 29 meV per atom above its competing phases of other formulas, which is within the functional's error, so it is taken as level with them, which narrows the chemical potentials' range or fixes them.", "At a charge of −1 at least one starting structure didn't settle, or rearranged the whole cell, and is left out. The 4f electrons of Ho are held in the core, so any band edge, level or trapping that they would bring is left out. At a charge of −1 the extra electrons spread widely from each of the search's usual starting structures that settled in PBEsol, whose conduction band lies too low. So four distorted starting structures were relaxed again at a k-point where that band lies 0.41 eV higher. The lowest structure that kept those electrons localised is the best at that charge back at the usual k-point, but its distortion reaches too far for this cell. A DX centre isn't ruled out.", "These further numbers aren't settled. A state at a charge of −1 isn't counted, since the whole cell rearranged. If it is counted, then by r²SCAN+rVV10's own states, at +1 and −1, the uncounted state at a charge of −1 misses being stable by 0.48 eV."]}, "run_times": {"this_property": ["Our DFT code, r²SCAN single point, 2 runs (8 atoms): 8 s (75 k-points) and 9 s (200 k-points) on 4 vCPUs (Intel Xeon 6975P-C).", "Our DFT code, r²SCAN single point with band energies, 3 runs (8 atoms): from 9 s (75 k-points, bands at 3 k-points) to 15 s (75 k-points, bands at 49 k-points) on 4 vCPUs, summing to 33 s.", "Our DFT code, HSE06 single point (8 atoms, 75 k-points): 30 s on 16 vCPUs (AMD EPYC).", "Our DFT code, r²SCAN DFPT Γ-point phonons, permittivity and Born charges with their ground state (8 atoms, 75 k-points, 7×7×7 k-mesh for the density and further k-points of its own for the field's response): 88 s on 4 vCPUs (AMD EPYC 9R45).", "pydefect, finite-size charge corrections, 15 runs: 2 to 3 s each on 4 vCPUs (AMD EPYC), summing to 32 s.", "Its runs, timed or not, include those on the perfect crystal, and any on an element, but not those behind its hull of competing phases."]}}